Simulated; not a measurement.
{"formula": "Zn(IO3)2", "space_group": "P2_1", "property": "lattice thermal conductivity", "of": {"temperature_K": 300}, "method": {"name": "the phonons' Boltzmann equation with three-phonon, four-phonon and isotope scattering, and wave-like tunnelling between branches, on forces from r²SCAN", "program": "The DFT code, phono3py 4.13 and FourPhonon 1.3, with our own scripts for the force constants", "known_error": "In our test of r²SCAN near 300 K on 44 crystals that are bonded in three dimensions, it lay typically 13% above single crystals' measured values and 50% above polycrystals', and one in ten was off by a factor of 2."}, "notes": ["The crystal is taken as perfectly ordered, and any mixing of its elements on one kind of site, as in a solid solution, would usually lower the conductivity, and greatly if their masses differ widely.", "The conductivity is a mean over directions, for the perfect lattice as it is at 0 K, whether or not that survives to this temperature.", "The force constants were fitted to the forces in 142 randomly displaced supercells, with Born charges found by perturbation theory with r²SCAN.", "The strongest bonds set the cubic forces' share, which says little of a loosely held atom.", "The carriers' medians are weighted by the heat that each mode carries, and that of the free path needn't be the product of the other two. These medians follow whichever modes still carry the heat, so more scattering can raise them.", "Branches are counted from the lowest at each wavevector.", "The phonons' mesh has 405 wavevectors, and a listed mode's share of the heat is that of all its equivalent wavevectors together. The modes nearest Γ also stand for the longer waves that the mesh misses, so their shares, and those of the lowest frequencies, depend on the mesh.", "Tunnelling between branches is in the conductivity, and is left out of the shares of the heat and of the medians.", "An element's sites are numbered in the order in which the structure lists them.", "Wavevectors q are in the reciprocal axes of the conventional cell.", "The values leave out spin–orbit coupling.", "The remaining notes are on the crystal's structure and ground state.", "The gap in r²SCAN is typically 20 to 30% too narrow, by our tests."], "values": {"conductivity_W_per_m_K": 1.6, "conductivity_by_axis_W_per_m_K": {"a": 1.9, "b": 1.2, "c": 1.7}, "isotopically_pure_conductivity_W_per_m_K": 1.6, "conductivity_in_100_nm_grains_W_per_m_K": 1.3, "conductivity_by_axis_within_one_100_nm_grain_W_per_m_K": {"a": 1.6, "b": 0.94, "c": 1.4}, "frequency_below_which_heat_is_carried_in_100_nm_grains_cm-1": {"50%": 44, "90%": 136}, "percent_of_heat_by_the_lowest_three_branches_in_100_nm_grains": 68, "lattice_thermal_diffusivity_mm2_per_s": 0.73, "isochoric_heat_capacity_MJ_per_m3_K": 2.18, "heat_carriers": {"median_free_path_nm": 16, "median_speed_km_per_s": 2.0, "median_lifetime_ps": 7.2, "percent_of_heat_capacity_that_carries_half_the_heat": 0.8}, "frequency_below_which_heat_is_carried_cm-1": {"50%": 39, "90%": 112}, "percent_of_heat_by_frequency_cm-1": {"0 to 20": 13, "20 to 40": 39, "40 to 60": 23, "60 to 80": 10, "80 to 100": 3, "100 to 120": 3, "120 to 140": 2, "140 to 160": 1, "160 to 180": 1, "180 to 200": 1, "over 200": 4}, "percent_of_heat_by_branch": {"1": 28, "2": 22, "3": 24, "4": 6, "5": 4, "6": 2, "7 to 54": 14}, "modes_that_carry_the_most_heat": [{"branch": 3, "at": "q = (0, 1/9, 0)", "equivalent_wavevectors": 2, "frequency_cm-1": 21, "speed_km_per_s": 2.9, "lifetime_ps": 42, "percent_of_heat": 3.9}, {"branch": 3, "at": "q = (0, 0, 1/5)", "equivalent_wavevectors": 2, "frequency_cm-1": 30, "speed_km_per_s": 4.2, "lifetime_ps": 16, "percent_of_heat": 3.1}, {"branch": 3, "at": "q = (1/9, 0, 0)", "equivalent_wavevectors": 2, "frequency_cm-1": 29, "speed_km_per_s": 4.1, "lifetime_ps": 16, "percent_of_heat": 2.9}, {"branch": 3, "at": "q = (0, 1/9, 1/5)", "equivalent_wavevectors": 4, "frequency_cm-1": 43, "speed_km_per_s": 4.0, "lifetime_ps": 9.0, "percent_of_heat": 2.7}, {"branch": 3, "at": "q = (1/9, 1/9, 0)", "equivalent_wavevectors": 4, "frequency_cm-1": 38, "speed_km_per_s": 3.8, "lifetime_ps": 9.9, "percent_of_heat": 2.6}, {"branch": 1, "at": "q = (1/9, 1/9, 0)", "equivalent_wavevectors": 4, "frequency_cm-1": 17, "speed_km_per_s": 1.9, "lifetime_ps": 30, "percent_of_heat": 1.9}, {"branch": 2, "at": "q = (1/9, 0, 0)", "equivalent_wavevectors": 2, "frequency_cm-1": 16, "speed_km_per_s": 2.3, "lifetime_ps": 32, "percent_of_heat": 1.8}, {"branch": 1, "at": "q = (0, 1/9, 1/5)", "equivalent_wavevectors": 4, "frequency_cm-1": 14, "speed_km_per_s": 1.9, "lifetime_ps": 25, "percent_of_heat": 1.7}], "heat_capacity_weighted_anharmonic_linewidth_percent_of_frequency": 3.4, "cubic_forces_at_classical_thermal_displacements_percent_of_harmonic": 16, "four_phonon_percent_of_heat_carrying_phonons_scattering": 10, "tunnelling_percent_of_conductivity": 19}, "structure": {"cell": {"a": 5.493, "b": 5.176, "c": 9.42, "beta": 90.47}, "sites": [["Zn", "2a", 0.2312, 0, 0.2449], ["I", "2a", 0.2629, 0.433, 0.5669], ["I", "2a", 0.2698, 0.9139, 0.8995], ["O", "2a", 0.0129, 0.769, 0.3751], ["O", "2a", 0.0929, 0.7167, 0.776], ["O", "2a", 0.1507, 0.7902, 0.066], ["O", "2a", 0.338, 0.2219, 0.419], ["O", "2a", 0.4465, 0.2318, 0.1036], ["O", "2a", 0.4704, 0.2828, 0.6948]], "relaxed_in": "r²SCAN", "starting_structure": "a calculated one from the Materials Project"}, "ground_state": {"method": "r²SCAN", "program": "dft", "energy_above_hull_meV_per_atom": 0, "magnetic_order": "none"}, "notes_on_the_results": {"notes": ["The conductivity would be 9% higher without four-phonon scattering, and unchanged in the relaxation-time approximation.", "Our own correction for the longest sound waves, which phono3py's mesh samples poorly, gives 13% of the conductivity.", "The grains' walls are taken to scatter every phonon. The conductivity in grains includes 0.30 W/(m K) of tunnelling, which was calculated again with the walls' scattering added to the modes' widths. The values by axis within one grain include tunnelling.", "Tunnelling isn't calculated again for the mean values without four-phonon scattering and with one isotope of each element, but is held at 0.30 W/(m K).", "By the fitted force constants, the lowest optical mode at Γ is 60 cm⁻¹, with 63% of its kinetic energy on I (38% on I1 and 25% on I2) and 33% on O (15% on O4); and the lowest mode of the waves that double the cell, at q = (0, 0, 1/2), is 32 cm⁻¹, moving the atoms mostly along a, with 57% of its kinetic energy on I (43% on I1 and 13% on I2), 23% on O and 20% on Zn. Under 40 cm⁻¹ the fit can be off by tens of cm⁻¹, and can hide a weak instability. A mode can be low because its atoms are heavy, so these shares needn't show which atom is held most loosely.", "A separate calculation of its harmonic spectrum, by frozen waves, found no imaginary mode at its own wavevectors."]}, "run_times": {"this_property": ["Drawing of randomly displaced supercells: 3 s on 4 vCPUs (AMD EPYC).", "r²SCAN single point, 110 runs: from 5 s (90 atoms, 2 k-points) to 33 s (90 atoms, 2×2×2 k-mesh) on 16 vCPUs (AMD EPYC), summing to 21 min.", "r²SCAN single point, 36 runs (54 atoms): from 13 s (4 k-points) to 24 s (6 k-points) on 4 vCPUs (AMD EPYC), summing to 11 min.", "r²SCAN DFPT permittivity and Born charges with their ground state (18 atoms, 36 k-points, further k-points of its own for the field's response): 19 s on 16 vCPUs (AMD EPYC).", "phono3py and FourPhonon, phonon Boltzmann transport with three-phonon scattering and randomly sampled four-phonon processes, after a fit of force constants to given forces (18 atoms, 405 three-phonon q-points): 8.0 min on 16 vCPUs (AMD EPYC).", "Together these used 8.6 vCPU-hours."]}}